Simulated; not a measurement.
{"formula": "Ca3PbF2", "space_group": "Cmcm", "property": "refractive index and optical absorption", "method": {"name": "r²SCAN with spin–orbit coupling, by independent particles, with the shift that would give HSE06's gap without the coupling, and without excitons, local fields or phonons", "program": "dft", "known_error": "In our tests it missed 15 measured gaps of compounds of Tl, Pb or Bi by 0.4 eV on average, mostly too low, and eight refractive indices were 4% too high."}, "notes": ["Each transition is smeared by 0.1 eV, which limits how well an onset is placed.", "In our tests on five halides of Tl or Pb, HSE06's gap with the coupling was 0.4 to 1.0 eV narrower than the measured one.", "The remaining notes are on the crystal's structure and ground state.", "Without spin–orbit coupling, the gap in r²SCAN of a compound of Pb, Bi or Po can be far wider than the real one, as it is in PbTe and Bi₂Te₃.", "With spin–orbit coupling a gap in r²SCAN is usually too narrow, so it needn't be nearer the real one than the gap without."], "values": {"refractive_index_at_long_wavelengths": 3.35, "electronic_permittivity": 11.2, "refractive_index_at_589_nm": 3.55, "refractive_index_at_589_nm_by_polarisation": {"along a": 2.7, "along b": 4.14, "along c": 4.18}, "birefringence_at_long_wavelengths": 0.639, "birefringence_at_589_nm": 1.474, "abbe_number": null, "onset_of_direct_absorption_at_1_per_μm_eV": 1.1, "onset_above_band_gap_eV": 0.11, "onset_of_direct_absorption_at_10_per_μm_eV": 1.48, "direct_absorption_at_589_nm_per_μm": 53, "efficiency_of_an_ideal_solar_cell_0.5_μm_thick_by_direct_absorption_percent": 28.7}, "structure": {"cell": {"a": 9.006, "b": 11.647, "c": 5.293}, "sites": [["Ca", "4c", 0, 0.1107, 0.25], ["Ca", "8g", 0.2017, 0.387, 0.25], ["Pb", "4c", 0, 0.6945, 0.25], ["F", "8e", 0.1526, 0, 0]], "relaxed_in": "r²SCAN", "starting_structure": "a calculated one from the Alexandria database"}, "ground_state": {"method": "r²SCAN", "program": "dft", "energy_above_hull_meV_per_atom": 5, "magnetic_order": "none"}, "notes_on_the_results": {"notes": ["Every transition is moved up by 0.04 eV, which without the coupling would make the least direct gap 1.27 eV, as in HSE06. The coupling narrows r²SCAN's least direct gap by 0.27 eV, to 0.96 eV, which the shift makes 1.00 eV. It narrows r²SCAN's band gap by 0.27 eV, and the same change turns the 1.26 eV in HSE06 into 0.99 eV.", "Some polarisation reaches 1 per μm at 1.04 eV, and at 1.33 eV all of them do, a spread of 0.29 eV. By axis, it is first reached at 1.04 eV along a, 1.33 eV along b and 1.14 eV along c.", "Up to 8 eV, the mean ε₂, smoothed by 0.1 eV, has a peak of 17 at 1.8 eV.", "Light of 589 nm lies above the direct gap, so the index there is the real part of a complex one, which we haven't tested and which can change fast with the wavelength. The mean index doesn't rise from 656 nm to 486, where it is 3.74 and 2.69, so it has no Abbe number.", "Sunlight (AM1.5G) offers 48.7 mA/cm² above the band gap of 0.99 eV, of which a film 500 nm thick on a mirror, with no reflection at its front, absorbs 44.6. With only the radiative loss of a perfect absorber with that gap, a film's efficiency would be 28.7%.", "Without the coupling, by the same functional and shift, absorption would reach 1 per μm at 1.32 eV, which is 0.06 eV above its band gap of 1.26 eV; the spread between polarisations would be 0.31 eV; at 589 nm the absorption would be 64 per μm and the index 3.37; a film's efficiency would be 31.4%."]}, "run_times": {"this_property": ["r²SCAN single point (12 atoms, 45 k-points): 10 s on 4 vCPUs (Intel Xeon).", "HSE06 single point with band energies (12 atoms, 54 k-points, bands at 5 k-points): 15 s on 16 vCPUs (AMD EPYC).", "r²SCAN+SOC single point with band energies (12 atoms, 45 k-points, with a search for the band edges over many further k-points): 6 s on 16 vCPUs (AMD EPYC).", "r²SCAN+SOC single point with independent-particle optics (12 atoms, 90 k-points, 2,430-point k-mesh for the optics, 280 bands): 15 min on 16 vCPUs (Intel Xeon).", "r²SCAN single point with independent-particle optics (12 atoms, 90 k-points, 2,430-point k-mesh for the optics, 140 bands): 32 s on 16 vCPUs (AMD EPYC).", "r²SCAN single point with independent-particle optics (12 atoms, 54 k-points, 140 bands, k·p interpolation between the k-points): 1.8 min on 4 vCPUs (Intel Xeon).", "Together these used 4.5 vCPU-hours."]}}